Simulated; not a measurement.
{"formula": "Pd3Au3Al", "space_group": "Cmmm", "property": "Mössbauer parameters", "of": {"nucleus": "197Au"}, "method": {"name": "r²SCAN", "program": "dft", "known_error": "Those of linear gold(I) were 11 to 38% too small, and those of square-planar gold(III) up to 1.9 mm/s off, most of all where the measured one is near zero."}, "notes": ["Spin–orbit coupling is left out, which can move the gradients at and beside Au. In our tests it moved some heavy elements' by next to nothing, and Bi's in Bi₂Se₃ by over half."], "structure": {"cell": {"a": 7.878, "b": 8.562, "c": 6.95}, "sites": [["Pd", "4k", 0, 0, 0.2873], ["Pd", "8m", 0.25, 0.25, 0.2726], ["Au", "4g", 0.2618, 0, 0], ["Au", "4h", 0.3179, 0, 0.5], ["Au", "4i", 0, 0.2519, 0], ["Al", "4j", 0, 0.2394, 0.5]], "relaxed_in": "r²SCAN", "starting_structure": "a calculated one from the Alexandria database"}, "values": {"sites": {"Au1": {"isomer_shift_mm_per_s": null, "quadrupole_splitting_mm_per_s": -1.14, "Vzz_1e21_V_per_m2": -10.7, "asymmetry": 0.17, "Vzz_axis": "along b"}, "Au2": {"isomer_shift_mm_per_s": null, "quadrupole_splitting_mm_per_s": -1.63, "Vzz_1e21_V_per_m2": -15.3, "asymmetry": 0.05, "Vzz_axis": "along b"}, "Au3": {"isomer_shift_mm_per_s": null, "quadrupole_splitting_mm_per_s": -0.9, "Vzz_1e21_V_per_m2": -8.41, "asymmetry": 0.29, "Vzz_axis": "along a"}}}, "ground_state": {"method": "r²SCAN", "program": "dft", "energy_above_hull_meV_per_atom": 92, "magnetic_order": "none"}, "notes_on_the_results": {"notes": ["The parameters are for atoms at rest. Velocities are for the γ ray of 77.3 keV. The splitting has the sign of eQVzz, for the ground level's tabulated quadrupole moment Q of +547 mb (Stone, IAEA, INDC(NDS)-0833, 2021). A site's number counts its element's sites in the structure's order.", "At Au1 the isomer shift comes out as +0.40 mm/s.", "At Au2 the isomer shift comes out as +1.58 mm/s.", "At Au3 the isomer shift comes out as +1.08 mm/s.", "By Löwdin's projections in the DFT code, Au1's d orbitals hold 9.76 electrons, and dxy + dx²−y² − (dxz + dyz)/2 − dz² is +0.03, with z along the axis of Vzz; Au2's d orbitals hold 9.69 electrons, and dxy + dx²−y² − (dxz + dyz)/2 − dz² is +0.07, with z along the axis of Vzz; Au3's d orbitals hold 9.75 electrons, and dxy + dx²−y² − (dxz + dyz)/2 − dz² is +0.01, with z along the axis of Vzz. These counts move charge from anions to cations, so they compare only between sites with like neighbours, and to about 0.03 electron. A positive imbalance makes Vzz more positive, but uneven p orbitals, which aren't counted, often outweigh it.", "The isomer shift is against a source in Pt, from the density at the nucleus by a straight line that is fitted to the measured shifts of 12 sites. It misses those by nearly a fifth of their range, so the shift isn't given as a value."]}, "run_times": {"this_property": ["r²SCAN single point with electric field gradients (14 atoms, 768 k-points): 2.3 min on 4 vCPUs (Intel Xeon).", "r²SCAN single point with electric field gradients on a coarser k-mesh as a check (14 atoms, 392 k-points): 93 s on 4 vCPUs (Intel Xeon).", "r²SCAN single point (14 atoms, 392 k-points): 36 s on 16 vCPUs (Intel Xeon).", "Together these used 25 vCPU-minutes."]}}